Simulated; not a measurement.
{"property": "binding of a point defect to a dislocation", "host": "AlN", "host_structure": "wurtzite", "dislocation": "threading screw (c-type) dislocation", "burgers_vector": "[0001], 4.98 Å long", "line": "[0001]", "form": "a bonding from a further search", "defect": "Na in place of Al", "series": ["Substitutes for Al, and its vacancy, at the threading screw (c-type) dislocation in AlN, by defect", "Na in place of Al at the dislocations of AlN, by dislocation"], "definition": "The defect's energy in the perfect crystal less that at its best place found at the core, each over the same cell without it, so that a positive value means attraction. The defect is defined by the atoms added and removed, and may take any shape. The main value has the Fermi level at the middle of each method's own gap, and on each side the charge that HSE06 makes stable there, among those found. The cores' own bands keep their filling.", "cell": "A periodic cell of 672 atoms, 10.0 Å long along the line, has two straight dislocations of opposite sign. Each lies 19 Å from the nearest other, and the cell was strained to cancel its mean stress, except along the line. One dislocation takes the defect.", "method": "Plane-wave PAW DFT in our DFT code, at 0 K, with no vibrations or spin–orbit coupling. Every run has a cutoff of 330 eV (the middle of its fade, and below the program's default for many elements) and Gaussian smearing of 0.01 eV. r²SCAN relaxed the structures, at its own lattice. The values in HSE06 and a dielectric-dependent r²SCAN hybrid (23.6% exact exchange, which is 1/ε∞ in r²SCAN) are single points on those. Each supercell's energy follows our DFT code's search for lower electronic states, magnetic ones included. The reference is a perfect supercell of 672 atoms with the same length along the line. Forces are under 0.02 eV/Å, at the k-point (¼, ¼, ¼). Charged cells have Kumagai and Oba's correction, with r²SCAN's static permittivity (a mean of 8.2), and the two cells are aligned by the potential at the atoms farthest from the cores. A charge counts only where our own test finds its carriers bound to the defect, and not spread through the cell or along a core. A carrier that only a hybrid's own relaxation would trap is missed.", "search": "At the core the learned potential PET-MAD made 62 relaxations, from unlike sites and from random leaps. At each charge of the main search another learned potential relaxed 42 starts. DFT relaxed 22 structures: the lowest of those and some sites picked for their strain or bonding, and at other charges its own lowest and some with a bond opened. The perfect crystal was searched likewise, with 7 in DFT.", "known_errors": "This kind of calculation missed its small check against measurements. In Si, r²SCAN binds neutral O 44% and neutral B 90% more strongly than measured, and neutral Au 53% more weakly, though measurements average over sites. A weaker check of sites, mostly against images of nitride alloys, passed with 9 of 10: in eight cases in GaN, AlN and diamond (four from one experiment) r²SCAN puts the solute on the observed side of the core, as its size alone would, and in GaN it picks the dislocation that gathers more Al, but not the one that gathers more Mg. Binding energies in other hosts, and the charge levels, are unchecked. In 15 repeats, a cell with 1.8 times the atoms changed r²SCAN's binding by 0.025 eV (3%) on average, and by up to 0.08 eV (20%) for a charged dopant in GaAs. In 5, a longer line changed it by 0.016 eV (1%) on average. In 29 random cases, two searches from different seeds, one twice as wide and neither with exchanges of atoms, gave main values within 0.05 eV in 25. For a vacancy and an interstitial in SiC they differed by 0.6 and 0.7 eV (19 and 66%). In 6 cases the energy at some charge differed by over 0.1 eV, so the other charges and the levels are less sure. On 67 bindings in 14 semiconductors, r²SCAN in VASP differed by 0.024 eV (2%) on average, and at most by 0.18 eV (43%), for Cu in InP. That leaves out five in which VASP ended in another spin state, and those in which it gave no value. In 58 tests of r²SCAN, PBEsol and RPBE on small cells, these settings gave forces within 0.5% of those at 600 eV with the default cores.", "charge": {"at_the_core": -2, "in_the_perfect_crystal": -2}, "binding_energy_eV": {"r²SCAN": 3.64, "HSE06": 3.65, "dielectric-dependent r²SCAN hybrid": 3.78}, "agreement": "All find attraction. They span 0.14 eV, or 4% of their mean size.", "by_charge": {"+2": {"r²SCAN at the core": "4 N + 3 Al at 2.12–2.65 Å, 0.0 μB", "r²SCAN in the perfect crystal": "leaves holes in a band"}, "+1": {"r²SCAN at the core": "4 N + 3 Al at 2.14–2.65 Å, 1.0 μB", "r²SCAN in the perfect crystal": "4 N at 2.19–2.23 Å, 3.0 μB", "binding_eV": {"r²SCAN": 5.83}}, "0": {"r²SCAN at the core": "4 N + 2 Al at 2.17–2.51 Å, 0.0 μB", "r²SCAN in the perfect crystal": "4 N at 2.17–2.24 Å, 2.0 μB", "binding_eV": {"r²SCAN": 4.94}}, "−1": {"r²SCAN at the core": "6 N + 2 Al at 2.41–3.00 Å, 1.0 μB", "r²SCAN in the perfect crystal": "4 N at 2.16–2.24 Å, 1.0 μB", "binding_eV": {"r²SCAN": 4.45, "HSE06": 4.49}}, "−2": {"r²SCAN at the core": "5 N + 2 Al at 2.43–2.91 Å, 0.0 μB", "r²SCAN in the perfect crystal": "4 N at 2.18–2.22 Å, 0.0 μB", "binding_eV": {"r²SCAN": 3.64, "HSE06": 3.65}}}, "charge_levels": {"about": "Transitions between the charges that count, in eV above the perfect crystal's valence edge, so with no shallow, hydrogen-like ones. HSE06 has only the charges that r²SCAN makes stable in or near its gap, at the core or in the crystal. The core's are given only within the window in which the clean core stays neutral, as judged by the clean array's bands and by opening or forming a bond to trap two carriers, with like trials of one. Here it's narrowed by a deeper trap, which separate runs found by relaxing a guest's charged form without the guest.", "r²SCAN": {"crystal's_gap": 4.91, "in_the_perfect_crystal": {"+1/0": 0.54, "0/−1": 0.85, "−1/−2": 1.41}, "window": [1.14, 3.24], "at_the_core": {"+2/−1": 1.54, "−1/−2": 2.22}, "binding_eV_with_the_Fermi_level_at_the_window's_ends": [5.64, 3.64]}, "HSE06": {"crystal's_gap": 5.59, "in_the_perfect_crystal": {"+1/−1": 1.16, "−1/−2": 1.83}, "window": [1.78, 3.77], "at_the_core": {"+2/−1": 2.21, "−1/−2": 2.67}, "binding_eV_with_the_Fermi_level_at_the_window's_ends": [5.8, 3.65]}}, "by_place": {"about": "r²SCAN's binding at each unlike place that it relaxed, with the charge 0 there and in the perfect crystal. It leaves out 1 where the defect didn't hold that charge or the other dislocation changed, which may be lower.", "columns": ["x from the core's middle (Å)", "y", "the clean site's volume (% over the crystal's)", "nearest atoms", "binding (eV)"], "rows": [[-0.3, -1.0, 11.7, "4 N + 2 Al at 2.17–2.51 Å, with 0 μB, for 2 in the crystal", 4.94], [0.8, -1.4, 18.8, "6 N + 2 Al at 2.38–2.94 Å, with 0 μB, for 2 in the crystal", 4.85], [-0.2, 0.0, 3.8, "4 N + 3 Al at 2.16–2.69 Å, with 0 μB, for 2 in the crystal", 4.61], [0.1, -0.4, 3.8, "6 N + 2 Al at 2.33–2.81 Å, with 0 μB, for 2 in the crystal", 4.39], [-1.9, 2.2, -10.1, "4 N + 1 Al at 2.09–2.49 Å, with 0 μB, for 2 in the crystal", 2.8]]}, "structures_in_r²SCAN": {"about": "Of the main states. Atoms are given in Å from the guest, with z along the line, and at the core y normal to {1-100}. The crystal's nearest neighbours are 1.89 Å apart. A Löwdin charge depends on its basis, and suits only a comparison of the two places.", "clean_core": {"period_ang": 9.96, "in_9.96_ang_of_line": {"rings_of_3_4_5_or_7_atoms": {"4": 4}, "atoms_without_their_four_usual_neighbours": {"Al bonded to 3 N": 4, "N bonded to 3 Al": 4}}, "shortest_and_longest_bonds_ang": {"Al–N": [1.75, 2.12]}, "least_and_greatest_bond_angle_deg": [82, 162]}, "at_the_core": {"ang_from_the_core's_middle": 1.7, "clean_site's_Voronoi_volume_percent_over_the_crystal's": 18.8, "clean_site's_neighbours": {"N": 3}, "electron's_potential_energy_at_the_clean_site_over_the_far_atoms'_eV": -1.42, "nearest_atoms": "5 N + 2 Al at 2.43–2.91 Å", "ang_off_its_site": 0.52, "host_atoms_that_moved_over_0.3_bonds": 0, "Lowdin_charge_e": 0.82, "moment_added_to_the_cell_muB": 0.0, "charge_correction_eV": 0.23, "atoms": ["Na 0.00 0.00 0.00", "N 0.87 -0.14 2.27", "N 2.33 0.80 -0.06", "N -1.29 0.65 -2.01", "N 0.71 -2.22 -0.90", "N -2.43 -0.36 0.58", "Al 2.10 0.55 -1.90", "Al -2.59 -0.32 -1.28", "Al 0.72 -2.00 2.24", "N -1.01 2.89 -0.48", "Al -0.88 -2.98 -0.59", "Al -0.30 0.91 3.06", "N 0.80 -0.43 -3.19", "N -0.81 -2.95 1.33"]}, "in_the_perfect_crystal": {"nearest_atoms": "4 N at 2.18–2.22 Å", "ang_off_its_site": 0.05, "host_atoms_that_moved_over_0.3_bonds": 0, "Lowdin_charge_e": 0.81, "moment_added_to_the_cell_muB": 0.0, "charge_correction_eV": 0.25, "atoms": ["Na 0.00 0.00 0.00", "N 1.80 -1.04 -0.66", "N 0.00 2.08 -0.66", "N -1.80 -1.04 -0.66", "N 0.00 0.00 2.22", "Al -1.57 -0.91 -2.46", "Al 0.00 1.81 -2.46", "Al 1.57 -0.91 -2.46", "N 0.00 0.00 -3.06", "Al -1.55 -0.89 2.54", "Al 1.55 -0.89 2.54", "Al 0.00 1.78 2.54", "Al -3.12 -0.02 0.02", "Al 3.12 -0.02 0.02", "Al 1.58 -2.69 0.02", "Al -1.54 2.72 0.02", "Al -1.58 -2.69 0.02", "Al 1.54 2.72 0.02"]}}, "run_times": ["r²SCAN relaxation of the host alone in the dipole's cell, with a search for lower electronic states, in our DFT code (672 atoms): 553 s on 16 vCPUs (AMD EPYC).", "a search of a defect's sites and shapes, with the learned potential PET-MAD, 2 runs (672 atoms): 261 to 584 s each on 16 vCPUs (AMD EPYC).", "r²SCAN relaxation of the defect in the dipole's cell, with a search for lower electronic states, in our DFT code, 22 runs (672 atoms): 23 to 233 s each on one H100.", "relaxations with a learned potential, and not DFT, 10 runs (672 atoms): 4 to 28 s each on one shared H100.", "r²SCAN relaxation of the host after the guest has left, in the dipole's cell, with a search for lower electronic states, in our DFT code, 3 runs (672 atoms): 35 to 42 s each on one H100.", "HSE06 single point of the defect in the dipole's cell, with a search for lower electronic states, in our DFT code, 3 runs (672 atoms): 39 to 44 s each on one H100.", "HSE06 single point of the host alone in the dipole's cell, with a search for lower electronic states, in our DFT code (672 atoms): 37 s on one H200.", "r²SCAN relaxation of carriers that the clean core traps, in the dipole's cell, with a search for lower electronic states, in our DFT code, 11 runs (672 atoms): 645 to 8,561 s each on 16 vCPUs (AMD EPYC, Intel Xeon).", "r²SCAN relaxation of the host after the guest has left, in the dipole's cell, with a search for lower electronic states, in our DFT code, 3 runs (672 atoms): 529 to 1,340 s each on 16 vCPUs (AMD EPYC, Intel Xeon).", "HSE06 single point of carriers that the clean core traps, in the dipole's cell, with a search for lower electronic states, in our DFT code, 4 runs (672 atoms): 1,423 to 1,816 s each on 32 vCPUs (AMD EPYC 9755, Intel Xeon).", "dielectric-dependent r²SCAN hybrid single point of the defect in the dipole's cell, with a search for lower electronic states, in our DFT code (672 atoms): 55 s on one H100.", "dielectric-dependent r²SCAN hybrid single point of the host alone in the dipole's cell, with a search for lower electronic states, in our DFT code (672 atoms): 53 s on one H200.", "r²SCAN relaxation of the host alone in the perfect supercell, with a search for lower electronic states, in our DFT code (672 atoms): 371 s on 16 vCPUs (AMD EPYC).", "r²SCAN relaxation of the defect in the perfect supercell, with a search for lower electronic states, in our DFT code, 7 runs (672 atoms): 24 to 238 s each on one H100.", "HSE06 single point of the defect in the perfect supercell, with a search for lower electronic states, in our DFT code, 4 runs (672 atoms): 40 to 321 s each on one H100.", "HSE06 single point of the host alone in the perfect supercell, with a search for lower electronic states, in our DFT code (672 atoms): 45 s on one H200.", "dielectric-dependent r²SCAN hybrid single point of the defect in the perfect supercell, with a search for lower electronic states, in our DFT code (672 atoms): 54 s on one H100.", "dielectric-dependent r²SCAN hybrid single point of the host alone in the perfect supercell, with a search for lower electronic states, in our DFT code (672 atoms): 54 s on one H200."]}